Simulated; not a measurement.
{"formula": "Sr3Mn2ScO9", "space_group": "P-3m1", "property": "plasma frequency and Fermi velocity", "method": {"name": "r²SCAN+U (U = 1.7 eV on Mn)", "program": "The DFT code and BoltzTraP2 26.3.1", "known_error": "In our tests on 28 metals, its plasma frequencies missed the measured ones by 13% in the median and were mostly too high, most of all in the magnets Fe and FeSn, at 1.7 and 2.6 times the measured."}, "notes": ["BoltzTraP2 interpolated the bands from 885 irreducible k-points. The sums over the Fermi surface are at 300 K, without spin–orbit coupling. The plasma frequency is Drude's, unscreened. All electrons are taken to have one mean free path λ, which isn't calculated. Correlations that make electrons heavier are left out.", "These figures depend on the U, and this method can leave a real Mott insulator metallic.", "These are the figures of the magnetic order that is given, and can change much with that order.", "The remaining notes are on the crystal's structure and ground state.", "r²SCAN+U can choose the wrong magnetic order, or give one to a crystal that really has none."], "caution": "The crystal's structure or ground state is in some doubt; see the notes after the results.", "structure": {"cell": {"a": 5.504, "c": 6.763}, "sites": [["Sr", "1a", 0, 0, 0], ["Sr", "2d", "1/3", "2/3", 0.3268], ["Mn", "2d", "1/3", "2/3", 0.8339], ["Sc", "1b", 0, 0, 0.5], ["O", "3e", 0.5, 0, 0], ["O", "6i", 0.1743, 0.8257, 0.6782]], "relaxed_in": "r²SCAN+U (U = 1.7 eV on Mn)", "starting_structure": "a calculated one from the Alexandria database"}, "values": {"plasma_frequency_eV": 1.64, "rms_fermi_velocity_1e5_m_per_s": 2.25, "resistivity_times_mean_free_path_1e-16_ohm_m2": 43.7, "lowest_plasma_frequency_eV": 1.42, "highest_plasma_frequency_eV": 1.74, "resistivity_times_mean_free_path_along_best_axis_1e-16_ohm_m2": 39.4, "resistivity_times_mean_free_path_along_worst_axis_1e-16_ohm_m2": 56.0, "spin_polarisation_of_current_percent": -100}, "ground_state": {"method": "r²SCAN+U", "program": "dft", "energy_above_hull_meV_per_atom": 17, "magnetic_order": "ferromagnetic"}, "notes_on_the_results": {"notes": ["The plasma frequency is 1.74 eV in the ab plane and 1.42 along c, with a root mean square of 1.64.", "The resistivity times λ is 39.4 × 10⁻¹⁶ Ω m² in the ab plane and 56.0 along c, with a harmonic mean of 43.7.", "The mean plasma frequency is 0.01 eV for the majority spin and 1.64 eV for the minority spin, which add in squares. In these sums the two spins have 0.00 and 0.24 states per eV and atom. With one relaxation time, the current's spin polarisation is 100%, in favour of the minority spin.", "The remaining notes are on the crystal's structure and ground state.", "The Mn ions lie on a symmetry axis and, by a rough count from the net moment, may have their d level partly filled. Uniform strains that split it led to no clearly lower state, but no run started from a Jahn–Teller distortion that alternates from ion to ion. So r²SCAN+U could have missed a gap that needs such a distortion, or an order of the orbitals or charges.", "The ground state's Fermi level lies about 0.3 eV below a gap of about 1.5 eV, with 1 hole between them for every 15 atoms.", "The crystal comes out as a metal with its U, which suits insulators: a U favours moments, and an order of charges or orbitals that would open a gap can be missed."]}, "run_times": {"this_property": ["r²SCAN+U single point with band energies, 8 runs (15 atoms, 486 k-points, spin-polarised): from 15 s (bands at 60 k-points) to 37 s (bands at 320 k-points) on 16 vCPUs (AMD EPYC), summing to 3.9 min.", "BoltzTraP2, band interpolation and Boltzmann transport, 4 runs (15 atoms, 13 bands): from 4 s (60 irreducible k-points) to 7 s (885 irreducible k-points) on 4 vCPUs (AMD EPYC), summing to 22 s.", "Together these used 64 vCPU-minutes."]}}